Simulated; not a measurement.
{"formula": "Mg2TeS", "space_group": "P3m1", "property": "refractive index and optical absorption", "method": {"name": "r²SCAN+rVV10 by independent particles, moved to HSE06's gap, without excitons, local fields, phonons or spin–orbit coupling", "program": "dft", "known_error": "In our tests on 54 crystals with direct gaps over 1.2 eV, it missed the refractive index measured below the gap by 3% on average, while Abbe numbers were about a quarter too high, and absorption near the edge was often only half the measured."}, "notes": ["If p, d or f levels of Te form a band edge, spin–orbit coupling mixes them, which can brighten a weak or forbidden transition, though not one that parity forbids, and can shrink the spread between polarisations.", "The onsets share the error of HSE06's gap. In our tests on 150 semiconductors to which it gave 1 to 4 eV, HSE06 missed the measured gap by 0.3 eV on average, and was up to about 1 eV too narrow in ionic ones.", "The remaining notes are on the crystal's structure and ground state.", "The gap in r²SCAN+rVV10 is typically 20 to 30% too narrow, by our tests.", "With spin–orbit coupling a gap in r²SCAN+rVV10 is usually too narrow, so it needn't be nearer the real one than the gap without."], "caution": "Some of these results are doubtful; see the notes after them.", "structure": {"cell": {"a": 4.275, "c": 6.96}, "sites": [["Mg", "1a", 0, 0, 0], ["Mg", "1b", "1/3", "2/3", 0.4371], ["Te", "1a", 0, 0, 0.5984], ["S", "1b", "1/3", "2/3", 0.0867]], "relaxed_in": "r²SCAN+rVV10", "starting_structure": "a calculated one from the Open Quantum Materials Database"}, "values": {"refractive_index_at_long_wavelengths": 2.17, "electronic_permittivity": 4.69, "refractive_index_at_589_nm": 2.27, "refractive_index_at_589_nm_by_polarisation": {"across c": 2.25, "along c": 2.3}, "birefringence_at_long_wavelengths": 0.04, "birefringence_at_589_nm": 0.052, "abbe_number": null, "onset_of_direct_absorption_at_1_per_μm_eV": 3.37, "onset_above_band_gap_eV": 0.97, "onset_of_direct_absorption_at_10_per_μm_eV": 4.68, "direct_absorption_at_589_nm_per_μm": 0, "efficiency_of_an_ideal_solar_cell_0.5_μm_thick_by_direct_absorption_percent": 4.3}, "ground_state": {"method": "r²SCAN+rVV10", "program": "dft", "energy_above_hull_meV_per_atom": 91, "magnetic_order": "none"}, "notes_on_the_results": {"notes": ["Every transition is moved up by 0.30 eV, which makes the least direct gap 2.40 eV, as in HSE06. That is also its band gap.", "The transition across r²SCAN+rVV10's least direct gap, at Γ, is weak: its Kane energy 2|p|²/m is 0.56 eV, as a mean over polarisations (0.84 across c and 0.00 along c). That is summed over the 2 transitions within about 0.03 eV of the lowest. The first transition at that point whose mean Kane energy is 1 eV or more lies 0.93 eV higher.", "Direct absorption that is under 1 per μm, but can still matter in a thick piece, begins at the least direct gap of 2.40 eV.", "Some polarisation reaches 1 per μm at 3.34 eV, and at 4.22 eV all of them do, a spread of 0.89 eV. By axis, it is first reached at 4.22 eV across c and 3.34 eV along c.", "Up to 9 eV, the mean ε₂, smoothed, has a peak of 10 at 6.2 eV.", "The mean index rises by 0.0837 from 656 to 486 nm, for an Abbe number of 15.2, which doesn't count, since the crystal absorbs at or near those wavelengths.", "Sunlight (AM1.5G) offers 7.5 mA/cm² above the band gap of 2.40 eV, of which a film 500 nm thick on a mirror, with no reflection at its front, absorbs 2.3. With only the radiative loss of a perfect absorber with that gap, a film's efficiency would be 4.3%.", "Spin–orbit coupling, which is left out, narrows the least direct gap by 0.29 eV, and may move the onsets by as much.", "The remaining notes are on the crystal's structure and ground state.", "Another structure of this formula, one from Alexandria in space group I-42d, lies 35 meV per atom below the crystal."]}, "run_times": {"this_property": ["HSE06 single point (4 atoms, 108 k-points): 9 s on 16 vCPUs (AMD EPYC).", "r²SCAN+rVV10 single point with independent-particle optics, 2 runs (4 atoms, 196 k-points): 16 s (1 k-point for the optics, 9 empty bands) and 77 s (21 empty bands) on 4 vCPUs (AMD EPYC).", "Together these used 8.6 vCPU-minutes."]}}